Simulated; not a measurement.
{"formula": "SrCuMg30O32", "space_group": "P4/mmm", "property": "Bader charges", "method": {"name": "r²SCAN+U (U = 3 eV on Cu), with Bader's analysis of the density", "program": "our DFT code", "known_error": "In our tests on over 100 crystals, our DFT code's and VASP's mean charges of an element differed by 0.01 e in the median, and by about 0.3 e at most, in perchlorates, where our DFT code's match a calculation with all the electrons."}, "notes": ["Sites are numbered by element in the order of the structure's list, and are given only where an element's atoms differ by 0.05 e or more.", "A Bader charge is not an oxidation state: in a salt it's usually smaller, and in an alloy it also counts how the atoms share the space.", "Our own script averages the atoms' charges, and gives any maximum of the density on a bond between two like atoms of a non-metal or metalloid to those atoms.", "The remaining notes are on the crystal's structure and ground state.", "In our tests on ten oxides and oxychlorides of divalent Cu, the gap in r²SCAN with a U missed measured ones by 0.4 eV on average, and was from 1.0 too narrow to 0.4 too wide.", "r²SCAN+U can choose the wrong magnetic order, or give one to a crystal that really has none."], "structure": {"cell": {"a": 8.52, "c": 8.446}, "sites": [["Sr", "1a", 0, 0, 0], ["Cu", "1b", 0, 0, 0.5], ["Mg", "1c", 0.5, 0.5, 0], ["Mg", "1d", 0.5, 0.5, 0.5], ["Mg", "2e", 0, 0.5, 0.5], ["Mg", "2f", 0, 0.5, 0], ["Mg", "4j", 0.2552, 0.2552, 0], ["Mg", "4k", 0.2498, 0.2498, 0.5], ["Mg", "8s", 0.2565, 0, 0.256], ["Mg", "8t", 0.2507, 0.5, 0.2508], ["O", "2g", 0, 0, 0.2741], ["O", "2h", 0.5, 0.5, 0.2506], ["O", "4i", 0, 0.5, 0.2525], ["O", "4l", 0.2698, 0, 0], ["O", "4m", 0.2601, 0, 0.5], ["O", "4n", 0.2538, 0.5, 0], ["O", "4o", 0.2517, 0.5, 0.5], ["O", "8r", 0.2494, 0.2494, 0.2498]], "relaxed_in": "r²SCAN+U (U = 3 eV on Cu)", "starting_structure": "a calculated one from the Materials Project"}, "values": {"mean_charges_e": {"Sr": 1.46, "Cu": 1.17, "Mg": 1.74, "O": -1.72}, "charges_of_unlike_sites_e": {"O1": -1.55, "O2": -1.74, "O3": -1.74, "O4": -1.69, "O5": -1.68, "O6": -1.74, "O7": -1.74, "O8": -1.74}, "mean_basin_volumes_Å3": {"Sr": 13.2, "Cu": 8.7, "Mg": 4.5, "O": 14.2}}, "ground_state": {"method": "r²SCAN+U", "program": "our DFT code", "energy_above_hull_meV_per_atom": 47, "magnetic_order": "antiferromagnetic"}, "run_times": {"this_property": ["Our DFT code, r²SCAN+U single point with Bader charges (128 atoms, 54 k-points, spin-polarised): 4.2 min on 32 vCPUs (Intel Xeon)."]}}